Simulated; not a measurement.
{"property": "hyperfine couplings of a paramagnetic defect, as ESR and ENDOR would see them", "host": "orthorhombic Si₂N₂O", "formula": "Si2N2O", "defect": "B on a site of Si next to P on a site of Si", "symbol": "B_Si–P_Si", "charge": 1, "spin_S": "1/2", "method": "Every coupling is calculated by DFT, and not measured, in the plane-wave PAW program VASP 6.6.1 (a patched build), with the tensors as in Szász, Hornos, Marsman and Gali (Phys. Rev. B 88, 075202). Each is under its method's name: the screened hybrid HSE06; DD-PBE0, an unscreened hybrid with a share of 1/ε∞ = 0.311 of exact exchange (with ε∞ from r²SCAN in our DFT code); the meta-GGA r²SCAN; or the GGA PBEsol. With less exact exchange a trapped carrier tends to spread further. The cell has 160 sites, on r²SCAN's lattice from our DFT code, with the Γ point alone, a cutoff of 400 eV and the PAW files B, N, O, P_GW and Si_GW. The starting structure and the spin came from an earlier search over sites, shapes and spins, in r²SCAN and HSE06 in our DFT code. HSE06 relaxed it at that spin, aiming at forces under 0.05 eV/Å. Each method was then made self-consistent at that one structure and spin, from HSE06's orbitals. The contact term includes VASP's perturbative term for the core's polarisation at B, N and O, which VASP finds with a GGA's potential in every method. It leaves out the frozen core's polarisation at P and Si. The calculation is scalar-relativistic, with no spin–orbit coupling, and so has no g shift and no orbital term. It has no vibrations either. Nuclear spins, moments and abundances are from EasySpin's table, after Stone (IAEA INDC(NDS)-0658 and 0650).", "lab_check": "For nuclei other than transition-metal guests' own, the method passed its check against 73 measured couplings of 45 centres: HSE06's median error in a coupling's size was 7%, with 65 within 30%. DD-PBE0's was 7%, r²SCAN's 10% and PBEsol's 19%. HSE06's median error in 16 measured quadrupole couplings' sizes was 8%, and 58 of 71 centres had the point group of their source's model. Signs weren't checked, and many of the measured values were read from abstracts or from others' tables. Another 8 measured centres have no finished calculation.", "known_error": "In tests in HSE06 on a few centres, the largest coupling of the atom with the most spin changed by up to 7% in a cell twice as large (5 centres, in SiC, AlN, Si₃N₄ and HfO₂), by up to 3% with a higher cutoff and finer grids (9 centres), and by under 1% when relaxed further (10). In the first two of those tests, weaker couplings changed by up to 11% and 6%. All of those were at the Γ point. For five more centres in smaller cells of InGaZnO₄, In₂O₃ and ZnO, three of them at a mean-value point, the higher cutoff and finer grids changed none by over 4%. In narrower gaps the spin reaches further, and the errors are larger: for Se⁺ in Si, in PBEsol, 512 sites on a mesh changed the nearest Si's coupling by about 20%, and a weaker one by over a factor of two. Each PAW file was tested on a few small radicals or free ions, against all-electron X2C in PySCF in the same functional, with the coupling's operator by our own code. Each isotope below has VASP's error in a for the worst test with s-like spin, and for the worst with pure p or d spin, whose a comes from polarisation alone, where there was such a test. Those errors are percentages of the all-electron HSE06 value, and a positive one lies on the side away from zero. With p or d spin, much of r²SCAN's and PBEsol's difference from HSE06 in a is this error in the core's treatment, so b and the atoms' spins compare the functionals more fairly. The field gradients weren't tested in that way. Quadrupole couplings of B, Zn, Ga, Ge and In may be somewhat off. Searching 61 defects again, with three times the random moves, found a lower state at 7 of their 183 stable charges (4%).", "definitions": "Couplings are for H = S·A·I, with the state's whole spin S, and include the sign of the isotope's magnetic moment. The isotropic part a is the contact term. The axial part b is half of the dipolar principal value of largest size, so an axial tensor has a + 2b along its axis and a − b across it. At g = 2, 28.0 MHz splits a line by 1 mT. Vzz is the electric field gradient's principal value of largest size, and η is |Vxx − Vyy|/|Vzz|. In the methods other than HSE06, b and Vzz are from the principal values whose axes lie nearest to HSE06's. An atom's spin is the net spin, in electrons, of all the space that is nearer to it than to any other atom, so a vacancy's is shared among its neighbours. The parts by angular momentum are those within its PAW sphere, which misses much of a diffuse orbital and can take in some of a neighbour's. Places are in Å from the defect's middle. They and the axes are in the Cartesian frame of the primitive cell below. A small v is a vacancy.", "notes": ["Its relaxation ended with a force of 0.07 eV/Å."], "structure_in_HSE06": {"in_words": "One B lies on a 4-fold site of Si, with 1 O at 1.43 Å and 3 N at 1.54 to 1.66 Å. One P lies on a 4-fold site of Si, with 1 O at 1.56 Å and 3 N at 1.63 to 1.66 Å. Those two atoms are 2.80 Å apart.", "atoms_as_element_x_y_z_spin": ["B -0.01 -0.80 -1.15 -0.01", "P 0.01 0.80 1.15 0.00", "O -1.42 -1.03 -1.12 0.05", "N 0.83 -1.94 -0.52 0.02", "O -1.50 1.12 1.39 0.00", "N 0.37 0.62 -0.43 0.00", "N 0.35 -0.60 1.93 0.00", "N 0.84 2.02 1.89 0.00", "N 0.39 -0.62 -2.75 0.81"]}, "spin_on_all_atoms_by_element": {"HSE06": {"B": -0.01, "N": 0.92, "O": 0.09, "P": 0.0, "Si": -0.01}, "DD-PBE0": {"B": -0.01, "N": 0.93, "O": 0.08, "P": 0.0, "Si": 0.0}, "r²SCAN": {"B": -0.01, "N": 0.91, "O": 0.12, "P": 0.0, "Si": -0.01}, "PBEsol": {"B": -0.01, "N": 0.85, "O": 0.15, "P": 0.0, "Si": 0.0}}, "isotopes": {"¹¹B": {"I": "3/2", "γ/2π_MHz/T": 13.663, "Q_barn": 0.04059, "natural_abundance_percent": 80.1, "tests_on_radicals": {"with s-like spin": {"all_electron_a_in_HSE06_MHz": 375, "VASP's_error_percent": {"HSE06": 1, "r²SCAN": 2, "PBEsol": 4}}, "with pure p spin": {"all_electron_a_in_HSE06_MHz": -22.0, "VASP's_error_percent": {"HSE06": 99, "r²SCAN": -81, "PBEsol": 5}}, "VASP's_error_in_b_in_HSE06_percent": 2}}, "³¹P": {"I": "1/2", "γ/2π_MHz/T": 17.251, "natural_abundance_percent": 100.0, "tests_on_radicals": {"with s-like spin": {"all_electron_a_in_HSE06_MHz": 1159, "VASP's_error_percent": {"HSE06": 2, "r²SCAN": -4, "PBEsol": 3}}, "with pure p spin": {"all_electron_a_in_HSE06_MHz": 131, "VASP's_error_percent": {"HSE06": 14, "r²SCAN": -21, "PBEsol": 31}}, "VASP's_error_in_b_in_HSE06_percent": -1}}, "¹⁴N": {"I": "1", "γ/2π_MHz/T": 3.078, "Q_barn": 0.02044, "natural_abundance_percent": 99.632, "tests_on_radicals": {"with s-like spin": {"all_electron_a_in_HSE06_MHz": 127, "VASP's_error_percent": {"HSE06": 2, "r²SCAN": 13, "PBEsol": 5}}, "with pure p spin": {"all_electron_a_in_HSE06_MHz": 26.2, "VASP's_error_percent": {"HSE06": 6, "r²SCAN": 67, "PBEsol": 22}}, "VASP's_error_in_b_in_HSE06_percent": 3}}, "²⁹Si": {"I": "1/2", "γ/2π_MHz/T": -8.465, "natural_abundance_percent": 4.6832, "tests_on_radicals": {"with s-like spin": {"all_electron_a_in_HSE06_MHz": -416, "VASP's_error_percent": {"HSE06": 1, "r²SCAN": -5, "PBEsol": 2}}, "with pure p spin": {"all_electron_a_in_HSE06_MHz": -145, "VASP's_error_percent": {"HSE06": 3, "r²SCAN": -15, "PBEsol": 8}}, "VASP's_error_in_b_in_HSE06_percent": -1}}, "¹⁷O": {"I": "5/2", "γ/2π_MHz/T": -5.774, "Q_barn": -0.0256, "natural_abundance_percent": 0.038, "tests_on_radicals": {"with s-like spin": {"all_electron_a_in_HSE06_MHz": -275, "VASP's_error_percent": {"HSE06": 3, "r²SCAN": 15, "PBEsol": 6}}, "with pure p spin": {"all_electron_a_in_HSE06_MHz": -58.8, "VASP's_error_percent": {"HSE06": 5, "r²SCAN": 69, "PBEsol": 19}}, "VASP's_error_in_b_in_HSE06_percent": 2}}}, "about_the_shells": "No symmetry was imposed on the runs. The approximate point group has those of the crystal's operations that keep the nearby atoms within 0.07 Å (0.2 Å in a flexible network, if its bonds match), and the main spins and their couplings within 15%, in HSE06 or on a mesh if one was run. Spins and tensors are averaged over it, since the supercell and its k-point often have less symmetry than the defect. Where they split like nuclei by more than that, the group found is too low. A shell is the nuclei of one element that lie about as far from the defect's middle and whose principal values match within about 5% of the largest, by symmetry or by chance. Its values are their mean, and its place, neighbours and axis are those of one of them. Only the defect's own atoms, those with the most spin and the most strongly coupled are given, and none that lies nearly as close to the defect's image in the next cell. The values are for one frozen structure, whose spin can be gathered on fewer atoms than ESR finds. A real centre that hops or tunnels between like distortions shows their average, and one on another of the host's sites may differ.", "approximate_point_group": "C1", "shells": [{"nucleus": "¹¹B", "count": 1, "role": "the defect's own", "place_Å": "-0.01 -0.80 -1.15", "from_the_nearest_atom_with_the_most_spin_Å": 1.66, "neighbours": "1 O at 1.43 Å and 3 N at 1.54 to 1.66 Å", "spin_on_each_atom": {"HSE06": -0.012, "DD-PBE0": -0.012, "r²SCAN": -0.014, "PBEsol": -0.008}, "spin_in_its_sphere_in_HSE06": {"s": -0.004, "p": -0.013}, "isotropic_a_MHz": {"HSE06": -15.9, "DD-PBE0": -16.6, "r²SCAN": -17.4, "PBEsol": -11.4}, "core's_part_of_a_in_HSE06_MHz": 1.79, "axial_b_MHz": {"HSE06": 2.02, "DD-PBE0": 2.11, "r²SCAN": 1.64, "PBEsol": 1.22}, "principal_values_in_HSE06_MHz": [-18.6, -17.3, -11.9], "axis_of_b_in_HSE06": "-0.23 -0.08 0.97", "quadrupole_coupling_eQVzz/h_MHz": {"HSE06": -1.05, "DD-PBE0": -1.08, "r²SCAN": -1.0, "PBEsol": -0.81}, "η_in_HSE06": 0.75}, {"nucleus": "³¹P", "count": 1, "role": "the defect's own", "place_Å": "0.01 0.80 1.15", "from_the_nearest_atom_with_the_most_spin_Å": 4.17, "neighbours": "1 O at 1.56 Å and 3 N at 1.63 to 1.66 Å", "spin_on_each_atom": {"HSE06": 0.001, "DD-PBE0": 0.001, "r²SCAN": 0.001, "PBEsol": 0.001}, "spin_in_its_sphere_in_HSE06": {"p": 0.001}, "isotropic_a_MHz": {"HSE06": 4.22, "DD-PBE0": 4.75, "r²SCAN": 3.27, "PBEsol": 2.99}, "axial_b_MHz": {"HSE06": 0.82, "DD-PBE0": 0.84, "r²SCAN": 0.75, "PBEsol": 0.63}, "principal_values_in_HSE06_MHz": [5.87, 3.49, 3.3], "axis_of_b_in_HSE06": "-0.13 0.10 0.99"}, {"nucleus": "¹⁴N", "count": 1, "role": "the one with the most spin in HSE06", "place_Å": "0.39 -0.62 -2.75", "neighbours": "1 B at 1.66 Å and 2 Si at 1.81 to 1.82 Å", "spin_on_each_atom": {"HSE06": 0.808, "DD-PBE0": 0.84, "r²SCAN": 0.724, "PBEsol": 0.523}, "spin_in_its_sphere_in_HSE06": {"s": 0.021, "p": 0.525}, "isotropic_a_MHz": {"HSE06": 31.6, "DD-PBE0": 34.0, "r²SCAN": 49.7, "PBEsol": 15.0}, "core's_part_of_a_in_HSE06_MHz": -38.6, "axial_b_MHz": {"HSE06": 38.6, "DD-PBE0": 39.9, "r²SCAN": 35.3, "PBEsol": 24.8}, "principal_values_in_HSE06_MHz": [109, -7.11, -6.95], "axis_of_b_in_HSE06": "0.88 0.43 0.19", "quadrupole_coupling_eQVzz/h_MHz": {"HSE06": 3.91, "DD-PBE0": 4.16, "r²SCAN": 3.24, "PBEsol": 1.46}, "η_in_HSE06": 0.14}, {"nucleus": "²⁹Si", "count": 1, "place_Å": "-0.05 0.89 -3.65", "from_the_nearest_atom_with_the_most_spin_Å": 1.81, "neighbours": "1 O at 1.60 Å and 3 N at 1.70 to 1.81 Å", "spin_on_each_atom": {"HSE06": -0.003, "DD-PBE0": -0.003, "r²SCAN": -0.006, "PBEsol": -0.001}, "spin_in_its_sphere_in_HSE06": {"s": -0.003, "p": -0.009, "d": 0.002}, "isotropic_a_MHz": {"HSE06": 27.5, "DD-PBE0": 28.8, "r²SCAN": 26.8, "PBEsol": 19.3}, "axial_b_MHz": {"HSE06": 0.34, "DD-PBE0": 0.37, "r²SCAN": 0.34, "PBEsol": 0.15}, "principal_values_in_HSE06_MHz": [28.2, 27.4, 26.9]}, {"nucleus": "¹⁷O", "count": 1, "place_Å": "-1.42 -1.03 -1.12", "from_the_nearest_atom_with_the_most_spin_Å": 2.47, "neighbours": "1 B at 1.43 Å and 1 Si at 1.62 Å", "spin_on_each_atom": {"HSE06": 0.05, "DD-PBE0": 0.044, "r²SCAN": 0.062, "PBEsol": 0.069}, "spin_in_its_sphere_in_HSE06": {"s": 0.002, "p": 0.044}, "isotropic_a_MHz": {"HSE06": -9.28, "DD-PBE0": -10.8, "r²SCAN": -9.92, "PBEsol": -3.16}, "core's_part_of_a_in_HSE06_MHz": 7.38, "axial_b_MHz": {"HSE06": -9.16, "DD-PBE0": -8.22, "r²SCAN": -10.9, "PBEsol": -11.4}, "principal_values_in_HSE06_MHz": [-27.6, -0.18, -0.05], "axis_of_b_in_HSE06": "-0.36 -0.15 0.92", "quadrupole_coupling_eQVzz/h_MHz": {"HSE06": -6.75, "DD-PBE0": -6.85, "r²SCAN": -6.33, "PBEsol": -6.07}, "η_in_HSE06": 0.28}, {"nucleus": "²⁹Si", "count": 1, "place_Å": "1.29 -1.92 -3.65", "from_the_nearest_atom_with_the_most_spin_Å": 1.82, "neighbours": "1 O at 1.61 Å and 3 N at 1.70 to 1.82 Å", "spin_on_each_atom": {"HSE06": -0.004, "DD-PBE0": -0.004, "r²SCAN": -0.008, "PBEsol": -0.003}, "spin_in_its_sphere_in_HSE06": {"s": -0.003, "p": -0.008, "d": 0.001}, "isotropic_a_MHz": {"HSE06": 24.5, "DD-PBE0": 26.0, "r²SCAN": 23.4, "PBEsol": 15.3}, "axial_b_MHz": {"HSE06": 0.34, "DD-PBE0": 0.39, "r²SCAN": 0.46, "PBEsol": 0.23}, "principal_values_in_HSE06_MHz": [25.1, 24.3, 23.9], "axis_of_b_in_HSE06": "0.73 -0.63 -0.27"}, {"nucleus": "¹⁷O", "count": 1, "place_Å": "2.83 -1.53 -3.40", "from_the_nearest_atom_with_the_most_spin_Å": 2.69, "neighbours": "2 Si at 1.61 to 1.65 Å", "spin_on_each_atom": {"HSE06": 0.022, "DD-PBE0": 0.021, "r²SCAN": 0.026, "PBEsol": 0.027}, "spin_in_its_sphere_in_HSE06": {"s": 0.002, "p": 0.02}, "isotropic_a_MHz": {"HSE06": -12.2, "DD-PBE0": -12.9, "r²SCAN": -12.3, "PBEsol": -8.02}, "core's_part_of_a_in_HSE06_MHz": 3.13, "axial_b_MHz": {"HSE06": -4.26, "DD-PBE0": -3.98, "r²SCAN": -4.88, "PBEsol": -4.62}, "principal_values_in_HSE06_MHz": [-20.7, -7.95, -7.86], "axis_of_b_in_HSE06": "-0.54 0.73 0.41", "quadrupole_coupling_eQVzz/h_MHz": {"HSE06": -5.38, "DD-PBE0": -5.45, "r²SCAN": -5.03, "PBEsol": -4.83}, "η_in_HSE06": 0.18}, {"nucleus": "¹⁴N", "count": 1, "place_Å": "0.89 2.07 -2.88", "from_the_nearest_atom_with_the_most_spin_Å": 2.74, "neighbours": "3 Si at 1.70 to 1.75 Å", "spin_on_each_atom": {"HSE06": 0.042, "DD-PBE0": 0.037, "r²SCAN": 0.052, "PBEsol": 0.057}, "spin_in_its_sphere_in_HSE06": {"s": 0.002, "p": 0.031}, "isotropic_a_MHz": {"HSE06": 4.56, "DD-PBE0": 4.74, "r²SCAN": 5.52, "PBEsol": 3.58}, "core's_part_of_a_in_HSE06_MHz": -2.25, "axial_b_MHz": {"HSE06": 2.42, "DD-PBE0": 2.18, "r²SCAN": 2.91, "PBEsol": 2.93}, "principal_values_in_HSE06_MHz": [9.39, 2.2, 2.08], "axis_of_b_in_HSE06": "-0.47 0.87 0.14", "quadrupole_coupling_eQVzz/h_MHz": {"HSE06": -2.09, "DD-PBE0": -2.15, "r²SCAN": -1.89, "PBEsol": -1.75}, "η_in_HSE06": 0.14}], "agreement_between_methods": {"about": "Each is against HSE06. The overlap is 1 − Σ|s − s′|/Σ(|s| + |s′|) over all atoms, and is 1 where their spins are the same. The counts and the mean are over the shells above that have a principal value of 5 MHz or more in HSE06, and the mean is of the changes' sizes, in the principal value whose axis lies nearest to that of HSE06's largest.", "DD-PBE0": {"overlap_of_the_atoms'_spins": 0.97, "shells_with_the_same_sign_of_a": "8 of 8", "same_strongest_shell": true, "mean_change_in_the_largest_principal_value_percent": 4}, "r²SCAN": {"overlap_of_the_atoms'_spins": 0.91, "shells_with_the_same_sign_of_a": "8 of 8", "same_strongest_shell": true, "mean_change_in_the_largest_principal_value_percent": 10}, "PBEsol": {"overlap_of_the_atoms'_spins": 0.72, "shells_with_the_same_sign_of_a": "8 of 8", "same_strongest_shell": true, "mean_change_in_the_largest_principal_value_percent": 23}}, "host_crystal": {"space_group": "Cmc2_1", "primitive_cell_Å": ["0.0000 0.0000 4.8559", "4.4423 2.7505 0.0000", "-4.4423 2.7505 0.0000"], "supercell_matrix": [[-2, 2, 1], [-2, -2, -1], [0, -2, 1]], "nearest_image_Å": 13.5}, "run_times": ["a rough start in PBEsol or PBEsol+U, an HSE06 relaxation, and the couplings in HSE06 and then in the three other methods, in VASP (160 atoms): 5,538 s on 16 vCPUs (AMD EPYC)."]}